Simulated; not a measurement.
{"formula": "Ti3AlC", "space_group": "Cmcm", "property": "relaxed structure and formation energy", "method": {"name": "r²SCAN", "program": "dft", "known_error": "On alloys and other crystals with few anions or none in our tests, it missed measured formation enthalpies by 0.05 eV per atom and volumes by 1.5% on average. Its competing phases and elements may have used one too. Put on one zero, their energies agreed within 0.13 meV per atom in nine of ten, but about one magnetic run in fifty ended in another state."}, "notes": ["A learned potential took the relaxation's first steps, and DFT finished it. No distortion of lower symmetry was looked for, except any that an order of spins or orbitals brings, so the crystal may be unstable against one.", "The hull is built from a list of measured and predicted phases of these elements, in the same method. Most of those were relaxed by a learned potential and then loosely by DFT, which in a few left the potential's cell as it was.", "In our tests the cohesive energies of 22 transition metals missed by 0.4 eV per atom on average, and a compound carries its elements' errors in proportion.", "The states at the Fermi level are averaged over about 0.1 eV.", "A label such as Ti1 counts that element's sites, in the structure's order.", "The formation energy is relative to ω-Ti (lower in r²SCAN than its usual form), fcc Al and graphite."], "caution": "Some of these results are doubtful; see the notes after them.", "values": {"formation_energy_eV_per_atom": -0.662, "energy_above_hull_meV_per_atom": 0, "cohesive_energy_eV_per_atom": 5.71, "band_gap_eV": 0.0, "states_at_fermi_level_per_eV_per_atom": 0.66, "unenhanced_sommerfeld_coefficient_mJ_per_K2_per_mol_of_atoms": 1.55, "density_g_per_cm3": 4.22, "volume_Å3_per_atom": 14.35, "magnetic_order": "none", "dimensions_of_bonding": 3, "is_polar": false, "nearest_neighbours_Å": {"Ti–C": 2.1, "Ti–Al": 2.74}, "neighbours": {"Ti1": "2 C at 2.16 Å (161° apart), 3 Al (2 at 2.81 and 1 at 3.07 Å) and 10 Ti (4 at 2.96, 4 at 3.06 and 2 at 3.11 Å)", "Ti2": "2 C at 2.10 Å (96° apart), 3 Al (2 at 2.74 and 1 at 2.77 Å) and 9 Ti at 2.82 to 3.14 Å", "Al": "9 Ti at 2.74 to 3.07 Å and 2 Al at 3.11 Å", "C": "6 Ti (4 at 2.10 and 2 at 2.16 Å) [CTi₆ octahedron, angles 84 to 96°]"}, "lowest_mixture_of_other_formulas": [{"formula": "Ti2AlC", "space_group": "P6_3/mmc", "share_of_atoms": 0.48, "formation_energy_eV_per_atom": -0.792, "structure_is_from": "the Materials Project"}, {"formula": "Ti3Al", "space_group": "P6_3/mmc", "share_of_atoms": 0.32, "formation_energy_eV_per_atom": -0.296, "structure_is_from": "the Materials Project"}, {"formula": "Ti3C2", "space_group": "Fddd", "share_of_atoms": 0.2, "formation_energy_eV_per_atom": -0.903, "structure_is_from": "Alexandria"}], "energy_above_that_mixture_meV_per_atom": -6}, "structure": {"cell": {"a": 3.11, "b": 10.825, "c": 8.527}, "sites": [["Ti", "4c", 0, 0.0335, 0.25], ["Ti", "8f", 0, 0.3728, 0.0354], ["Al", "4c", 0, 0.7502, 0.25], ["C", "4a", 0, 0, 0]], "relaxed_in": "r²SCAN", "before_relaxation": {"source": "a calculated one from the Open Quantum Materials Database", "space_group": "Cmcm", "cell": {"a": 3.118, "b": 10.819, "c": 8.543}, "sites": [["Ti", "4c", 0, 0.0329, 0.25], ["Ti", "8f", 0, 0.3725, 0.0357], ["Al", "4c", 0, 0.75, 0.25], ["C", "4a", 0, 0, 0]]}}, "notes_on_the_results": {"notes": ["Another structure of this formula, one from the Materials Project in space group Pm-3m, lies 3 meV per atom below the crystal, which counts as a tie, and has nearly the same volume.", "No lower state came from starting with parallel or opposed spins."]}, "run_times": {"relaxation_and_ground_state": ["The learned potential PET-MAD, first guess at the structure, which DFT may not use (10 atoms): 13 s on 4 vCPUs (AMD EPYC).", "r²SCAN single point, 9 runs (10 atoms): from 9 s (288 k-points, light settings) to 33 s (288 k-points, spin-polarised, light settings) on 4 vCPUs (AMD EPYC), summing to 3.1 min.", "r²SCAN single point, 3 runs (spin-polarised, light settings): from 12 s to 19 s (both of those: 20 atoms, 144 k-points) on 16 vCPUs (AMD EPYC), summing to 44 s.", "r²SCAN relaxation (10 atoms, 288 k-points, 6 steps): 13 s on 16 vCPUs (AMD EPYC).", "r²SCAN single point with band energies (10 atoms, 432 k-points, bands at 286 k-points): 13 s on 16 vCPUs (AMD EPYC).", "Together these used 32 vCPU-minutes."]}}